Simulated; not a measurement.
{"series": "MoOCl4* + BH2* → MoOCl3* + BH2Cl*, on the clean faces of conductors", "what_changes": "the face", "about": "These values are gathered from the members' own records, and the series may have further members that aren't given here. A pair of members is compared in the methods that have both. The methods disagree on it if two put it in opposite orders, each by more than any stated margin, and it's otherwise too close to tell if one is within that margin. Signs are counted likewise. A percentage is null where the mean size is within the margin. Agreement between methods doesn't show that they're right.", "quantities": [{"quantity": "the reaction's energy, in eV", "methods_and_checks": ["Plane-wave PAW DFT. rev-vdW-DF2 made the structures and vibrations, from starts that learned potentials proposed, and r²SCAN+rVV10, optB88-vdW and RPBE are single points on those structures. optB88-vdW is close kin to rev-vdW-DF2, so their agreement shows little, and RPBE has no dispersion, so it binds large fragments too weakly. A star marks what is adsorbed. Each fragment is alone in its cell on a clean face, where a film that grows is crowded and rough. Energies are electronic, with no zero-point energy unless they say so. Against 9 binding energies of H, O and small molecules on Ru, Rh and Ir, derived from measurements, the mean absolute error was 0.33 eV (29% of the mean size) in rev-vdW-DF2, 0.49 (43%) in r²SCAN+rVV10, 0.33 (29%) in optB88-vdW and 0.29 (25%) in RPBE. In rev-vdW-DF2, all of them were too strong. RPBE's error is mostly that of NH₃ and two alkanes, which it binds too weakly or not at all. In rev-vdW-DF2, 7 differences between them of over 0.2 eV (0.61 on average) were 25% off, and 100% had the right sign. So rev-vdW-DF2 missed our pass mark (0.2 eV and 25%, with differences under 50% off and 85% right in sign). Trends between faces are barely tested. No measured case had a halogen, a precursor or a large ligand, or was on Mo or a compound. In all 26 whole reactions that were checked against tabulated enthalpies (of metal halides, carbonyls and RuO₄), all four methods put the way from the gaseous precursor to the film too far uphill, by a mean 1.6 to 1.9 eV a molecule (47% to 57% of the mean size). Their spread doesn't show this error, and how it's shared among the steps is unknown."], "members": [{"member": "Mo(110)", "rev-vdW-DF2": -0.14, "r²SCAN+rVV10": -0.06, "optB88-vdW": -0.15, "RPBE": -0.06}, {"member": "Mo(321)", "rev-vdW-DF2": -0.08, "r²SCAN+rVV10": -0.1, "optB88-vdW": -0.12, "RPBE": -0.26}], "agreement": {"margin": 0.05, "all methods but RPBE": {"on_each_member's_sign": {"agree": 2, "disagree": 0}, "on_each_pair's_order": {"agree": 0, "disagree": 0, "too_close_to_tell": 1}}, "all methods": {"on_each_member's_sign": {"agree": 2, "disagree": 0}, "on_each_pair's_order": {"agree": 0, "disagree": 1}}, "r²SCAN+rVV10 against rev-vdW-DF2": {"on_each_member's_sign": {"agree": 2, "disagree": 0}, "on_each_pair's_order": {"agree": 0, "disagree": 0, "too_close_to_tell": 1}, "mean_difference": 0.03, "mean_absolute_difference_as_percent_of_the_mean_size": 45.5, "mean_absolute_difference_in_changes_between_members_as_percent_of_their_mean_size": 166.7}, "optB88-vdW against rev-vdW-DF2": {"on_each_member's_sign": {"agree": 2, "disagree": 0}, "on_each_pair's_order": {"agree": 0, "disagree": 0, "too_close_to_tell": 1}, "mean_difference": -0.025, "mean_absolute_difference_as_percent_of_the_mean_size": 22.7, "mean_absolute_difference_in_changes_between_members_as_percent_of_their_mean_size": 50.0}, "RPBE against rev-vdW-DF2": {"on_each_member's_sign": {"agree": 2, "disagree": 0}, "on_each_pair's_order": {"agree": 0, "disagree": 1}, "mean_difference": -0.05, "mean_absolute_difference_as_percent_of_the_mean_size": 118.2, "mean_absolute_difference_in_changes_between_members_as_percent_of_their_mean_size": 433.3}}}]}